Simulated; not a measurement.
{"formula": "Li7Mn5O12", "space_group": "P-1", "property": "electric field gradients and quadrupole couplings", "method": {"name": "r²SCAN+U (U = 1.7 eV on Mn)", "program": "dft", "known_error": "In our tests on 74 crystals, none a known magnet or with a U, 83 quadrupole couplings lay typically 10% from the measured ones, but small ones can be far off, and in four salts with nearly degenerate d orbitals Fe's Mössbauer splittings were mostly 1.6 to 3 times too large."}, "notes": ["The gradients are for atoms at rest. Vzz is the tensor's principal value of largest size. A coupling is the size of eQVzz/h, for the isotope's tabulated quadrupole moment Q (Stone, IAEA, INDC(NDS)-0833, 2021). A site's number counts its element's sites in the structure's order.", "The gradients are those of the magnetic state, whose order, uneven filling of the orbitals or slight distortion can give a site a gradient or an asymmetry that the structure's symmetry forbids. Where it makes a site's atoms differ, the largest is given. An NQR line leaves out the hyperfine field of that order, which would split it.", "The remaining notes are on the crystal's structure and ground state.", "In our tests on oxides, the gap in r²SCAN with a U missed measured ones by 0.5 eV on average, and was about as often too wide as too narrow.", "r²SCAN+U can choose the wrong magnetic order, or give one to a crystal that really has none."], "caution": "The crystal's structure or ground state is in some doubt; see the notes after the results.", "values": {"sites": {"Li1": {"Vzz_1e21_V_per_m2": 0.081, "asymmetry": 0.6, "isotope": "7Li", "quadrupole_coupling_size_MHz": 0.078, "highest_NQR_line_MHz": 0.041}, "Li2": {"Vzz_1e21_V_per_m2": -0.09, "asymmetry": 0.36, "isotope": "7Li", "quadrupole_coupling_size_MHz": 0.087, "highest_NQR_line_MHz": 0.044}, "Li3": {"Vzz_1e21_V_per_m2": -0.094, "asymmetry": 0.32, "isotope": "7Li", "quadrupole_coupling_size_MHz": 0.091, "highest_NQR_line_MHz": 0.046}, "Li4": {"Vzz_1e21_V_per_m2": -0.058, "asymmetry": 0.42, "isotope": "7Li", "quadrupole_coupling_size_MHz": 0.056, "highest_NQR_line_MHz": 0.029}, "Mn1": {"Vzz_1e21_V_per_m2": 2.28, "asymmetry": 0.68, "Vzz_axis": "at 60° to its shortest bond (to O)", "isotope": "55Mn", "quadrupole_coupling_size_MHz": 18.2, "highest_NQR_line_MHz": 5.07}, "Mn2": {"Vzz_1e21_V_per_m2": 2.09, "asymmetry": 0.46, "Vzz_axis": "at 41° to its shortest bond (to O)", "isotope": "55Mn", "quadrupole_coupling_size_MHz": 16.7, "highest_NQR_line_MHz": 4.82}, "Mn3": {"Vzz_1e21_V_per_m2": 1.55, "asymmetry": 0.16, "Vzz_axis": "at 74° to its shortest bond (to O)", "isotope": "55Mn", "quadrupole_coupling_size_MHz": 12.4, "highest_NQR_line_MHz": 3.69}, "O1": {"Vzz_1e21_V_per_m2": -7.16, "asymmetry": 0.53, "isotope": "17O", "quadrupole_coupling_size_MHz": 4.43, "highest_NQR_line_MHz": 1.27}, "O2": {"Vzz_1e21_V_per_m2": -2.9, "asymmetry": 0.5, "isotope": "17O", "quadrupole_coupling_size_MHz": 1.8, "highest_NQR_line_MHz": 0.516}, "O3": {"Vzz_1e21_V_per_m2": -2.84, "asymmetry": 0.7, "isotope": "17O", "quadrupole_coupling_size_MHz": 1.76, "highest_NQR_line_MHz": 0.489}, "O4": {"Vzz_1e21_V_per_m2": -6.92, "asymmetry": 0.37, "isotope": "17O", "quadrupole_coupling_size_MHz": 4.28, "highest_NQR_line_MHz": 1.25}, "O5": {"Vzz_1e21_V_per_m2": -6.84, "asymmetry": 0.59, "isotope": "17O", "quadrupole_coupling_size_MHz": 4.24, "highest_NQR_line_MHz": 1.2}, "O6": {"Vzz_1e21_V_per_m2": -2.84, "asymmetry": 0.68, "isotope": "17O", "quadrupole_coupling_size_MHz": 1.76, "highest_NQR_line_MHz": 0.49}}}, "structure": {"cell": {"a": 4.954, "b": 4.97, "c": 9.758, "alpha": 86.93, "beta": 78.64, "gamma": 62.46}, "sites": [["Li", "1a", 0, 0, 0], ["Li", "2i", 0.0862, 0.3229, 0.7533], ["Li", "2i", 0.2409, 0.0029, 0.2468], ["Li", "2i", 0.4182, 0.6639, 0.7575], ["Mn", "1f", 0.5, 0, 0.5], ["Mn", "2i", 0.1669, 0.6661, 0.501], ["Mn", "2i", 0.3319, 0.3322, 0.0001], ["O", "2i", 0.0519, 0.628, 0.8908], ["O", "2i", 0.1555, 0.9712, 0.6212], ["O", "2i", 0.177, 0.3622, 0.3816], ["O", "2i", 0.3166, 0.6452, 0.1115], ["O", "2i", 0.4076, 0.9859, 0.8914], ["O", "2i", 0.4904, 0.3034, 0.618]], "relaxed_in": "r²SCAN+U (U = 1.7 eV on Mn)", "starting_structure": "a calculated one from the Materials Project"}, "ground_state": {"method": "r²SCAN+U", "program": "dft", "energy_above_hull_meV_per_atom": 23, "magnetic_order": "antiferromagnetic"}, "notes_on_the_results": {"notes": ["By Löwdin's projections, Mn1's d orbitals hold 5.10 electrons, and dxy + dx²−y² − (dxz + dyz)/2 − dz² is +0.21, with z along the axis of Vzz; Mn2's d orbitals hold 5.10 electrons, and dxy + dx²−y² − (dxz + dyz)/2 − dz² is +0.21, with z along the axis of Vzz; Mn3's d orbitals hold 4.99 electrons, and dxy + dx²−y² − (dxz + dyz)/2 − dz² is −0.01, with z along the axis of Vzz. These counts move charge from anions to cations, so they compare only between sites with like neighbours, and to about 0.03 electron. A positive imbalance makes Vzz more positive, but uneven p orbitals, which aren't counted, often outweigh it.", "The remaining notes are on the crystal's structure and ground state.", "The electrons with a U may settle in several states, and this is the lowest that a search found in this cell."]}, "run_times": {"this_property": ["r²SCAN+U single point with electric field gradients (48 atoms, 96 k-points, spin-polarised): 3.9 min on 16 vCPUs (Intel Xeon).", "r²SCAN+U single point (48 atoms, 96 k-points, spin-polarised): 4.6 min on 16 vCPUs (Intel Xeon).", "Together these used 2.2 vCPU-hours."]}}